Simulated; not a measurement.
{"formula": "LiTiCl4", "space_group": "P2/m", "property": "relaxed structure and formation energy", "method": {"name": "r²SCAN+U+rVV10 (U = 1.4 eV on Ti)", "program": "dft", "known_error": "On oxides and halides with a U in our tests, it missed measured formation enthalpies by 0.03 eV per atom and volumes by 2% on average. Its competing phases and elements may have used any of our builds. Put on one zero, their energies agreed within 0.13 meV per atom in nine of ten, but about one magnetic run in fifty ended in another state."}, "notes": ["A learned potential took the relaxation's first steps, and DFT finished it. No distortion of lower symmetry was looked for, except any that an order of spins or orbitals brings, so the crystal may be unstable against one.", "The hull is built from a list of measured and predicted phases of these elements, in the same method. Most of those were relaxed by a learned potential and then loosely by DFT, which in a few left the potential's cell as it was.", "The energies of the metals with a U, and of O₂, F₂ and Cl₂, each have a shift that is fitted to measured formation enthalpies.", "A label such as Cl1 counts that element's sites, in the structure's order.", "The formation energy is relative to bcc Li, Ti's fitted energy and Cl₂'s fitted energy.", "Our list of phases has no other structure of this formula, so none was compared.", "Its gap is called direct or indirect in the zone of the magnetic cell, which is twice as large as the crystal's primitive cell and folds its bands.", "In our tests on five chlorides and bromides, the gap in r²SCAN with a U was up to 1.5 eV too narrow.", "r²SCAN+U+rVV10 can choose the wrong magnetic order, or give one to a crystal that really has none.", "A U can give moments to a compound with one d electron that really has none, as it does the metal SrVO₃, and VO₂, whose ions really pair."], "caution": "Some of these results are doubtful; see the notes after them.", "structure": {"cell": {"a": 6.187, "b": 3.607, "c": 5.79, "beta": 90.07}, "sites": [["Li", "1a", 0, 0, 0], ["Ti", "1e", 0.5, 0.5, 0], ["Cl", "2m", 0.3403, 0, 0.2402], ["Cl", "2n", 0.1846, 0.5, 0.7686]], "relaxed_in": "r²SCAN+U+rVV10 (U = 1.4 eV on Ti)", "before_relaxation": {"source": "a calculated one from the Alexandria database", "space_group": "P2/m", "cell": {"a": 6.376, "b": 3.534, "c": 6.499, "beta": 90.94}, "sites": [["Li", "1a", 0, 0, 0], ["Ti", "1e", 0.5, 0.5, 0], ["Cl", "2m", 0.3507, 0, 0.2207], ["Cl", "2n", 0.1858, 0.5, 0.7977]]}}, "values": {"formation_energy_eV_per_atom": -1.962, "energy_above_hull_meV_per_atom": 0, "band_gap_eV": 1.98, "gap_is_direct": true, "least_direct_gap_eV": 1.98, "density_g_per_cm3": 2.53, "volume_Å3_per_atom": 21.54, "magnetic_order": "antiferromagnetic", "kind_of_order_is_decided_in_this_method": true, "net_moment_μB_per_formula_unit": 0.0, "dimensions_of_bonding": 2, "is_polar": false, "nearest_neighbours_Å": {"Ti–Cl": 2.37, "Li–Cl": 2.52}, "neighbours": {"Li": "6 Cl at 2.52 Å [LiCl₆ octahedron, angles 85 to 95°]", "Ti": "6 Cl (2 at 2.37 and 4 at 2.48 Å) [TiCl₆ octahedron, angles 87 to 93°]", "Cl1": "2 Ti at 2.48 Å and 1 Li at 2.52 Å", "Cl2": "1 Ti at 2.37 Å and 2 Li at 2.52 Å"}, "shortest_distances_of_other_pairs_Å": {"Li–Ti": 3.58, "Li–Li": 3.61, "Ti–Ti": 3.61}, "lowest_mixture_of_other_formulas": [{"formula": "TiCl3", "space_group": "P-1", "share_of_atoms": 0.667, "formation_energy_eV_per_atom": -1.898, "structure_is_from": "the Materials Project"}, {"formula": "LiCl", "space_group": "Fm-3m", "share_of_atoms": 0.333, "formation_energy_eV_per_atom": -2.07, "structure_is_from": "the Materials Project"}], "energy_above_that_mixture_meV_per_atom": -7}, "notes_on_the_results": {"notes": ["Through its 6 Cl, Li shares edges with 2 Li and 4 Ti. Through its 6 Cl, Ti shares edges with 4 Li and 2 Ti.", "The strongest bonds, judged by their lengths, form layers, and the shortest contact between those is Cl–Cl at 3.60 Å.", "Occupations of the d shells' natural orbitals, out of 1 for each spin, with U = 1.4 eV on Ti: Ti, majority 0.98, 0.29, 0.20, 0.11 × 2 and minority 0.26, 0.20, 0.10, 0.09, 0.05.", "The electrons with a U may settle in several states, and this is the lowest that a search found in this cell."]}, "run_times": {"relaxation_and_ground_state": ["The learned potential PET-MAD, first guess at the structure, which DFT may not use (6 atoms): 7 s on 4 vCPUs (Intel Xeon).", "r²SCAN+U+rVV10 single point, 18 runs: from 5 s (6 atoms, 72 k-points, light settings) to 21 s (6 atoms, 180 k-points, spin-polarised, light settings) on 4 vCPUs (Intel Xeon), summing to 3.2 min.", "r²SCAN+U+rVV10 single point, 7 runs (spin-polarised, light settings): from 4 s (12 atoms, 96 k-points) to 11 s (24 atoms, 18 k-points) on 16 vCPUs, summing to 52 s.", "r²SCAN+U+rVV10 search for the lowest filling of the orbitals, 2 runs (spin-polarised, light settings): 20 s (12 atoms, 12 k-points) and 68 s (6 atoms, 30 k-points) on 4 vCPUs (Intel Xeon).", "r²SCAN+U+rVV10 relaxation, 8 runs (spin-polarised): from 6 s (6 atoms, 72 k-points, 8 steps) to 34 s (24 atoms, 80 k-points, 2 steps) on 16 vCPUs, summing to 1.9 min.", "r²SCAN+U+rVV10 single point with band energies, 2 runs (12 atoms, 160 k-points, spin-polarised): 6 s (bands at 35 k-points) and 12 s (bands at 99 k-points) on 16 vCPUs.", "Together these used 69 vCPU-minutes."]}}